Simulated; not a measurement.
{"formula": "Rb2MnI2Br4", "space_group": "I4/mmm", "property": "magnetic ground state among collinear orders", "method": {"name": "r²SCAN+U+rVV10 (U = 1.7 eV on Mn)", "program": "dft", "known_error": "On oxides and halides with a U in our tests, it told rightly whether a magnet has a net moment or is an antiferromagnet in 158 of 184, missed measured ordered moments by 0.3 μB on average, and gave an order to 10 of 11 that really have none. Its competing phases and elements may have used any of our builds. Put on one zero, their energies agreed within 0.13 meV per atom in nine of ten, but about one magnetic run in fifty ended in another state."}, "notes": ["The moments are spins alone, and a site's is that within a sphere whose radius is about 0.4 of its atom's shortest bond.", "The values with spin–orbit coupling rest on a further run, with no atom moved and the spins started along c. All the others leave it out.", "The polarisation is averaged over about 0.1 eV.", "Moments that are too large can reverse the polarisation's sign, as they do in iron."], "caution": "Some of these results are doubtful; see the notes after them.", "structure": {"cell": {"a": 7.757, "c": 9.93}, "sites": [["Rb", "4d", 0, 0.5, 0.25], ["Mn", "2a", 0, 0, 0], ["I", "4e", 0, 0, 0.2787], ["Br", "8h", 0.2281, 0.2281, 0]], "relaxed_in": "r²SCAN+U+rVV10 (U = 1.7 eV on Mn)", "starting_structure": "a calculated one from the Alexandria database"}, "values": {"magnetic_order": "ferromagnetic", "kind_of_order_is_decided_in_this_method": false, "net_moment_μB_per_formula_unit": 3.02, "magnetisation_T": 0.12, "site_moments_μB": {"Mn": 3.87, "I": -0.19, "Br": -0.1}, "spin_polarisation_at_fermi_level_percent": 52, "with_spin_orbit": {"sizes_of_spin_moments_μB": {"Mn": 3.88, "I": 0.14}, "net_spin_moment_μB_per_formula_unit": 3.28}, "without_it_on_the_same_k_points": {"sizes_of_spin_moments_μB": {"Mn": 3.86, "I": 0.15}, "net_spin_moment_μB_per_formula_unit": 3.18}, "list_of_orders": [{"order": "parallel spins", "energy_meV_per_magnetic_atom": 0}, {"order": "spins opposed in 1/4 of the Mn–Mn pairs at 7.40 Å", "energy_meV_per_magnetic_atom": 19.4}, {"order": "spins opposed in half of the Mn–Mn pairs at 7.40 Å", "energy_meV_per_magnetic_atom": 27}, {"order": "spins opposed in all of the Mn–Mn pairs at 7.40 Å", "energy_meV_per_magnetic_atom": 65}]}, "ground_state": {"method": "r²SCAN+U+rVV10", "program": "dft", "energy_above_hull_meV_per_atom": 119}, "notes_on_the_results": {"notes": ["By their coarse meshes of k-points, the list's energies can be several meV off.", "This is the lowest state found from nine collinear starts. The list's distances and energies, per Mn, are from rougher runs with fewer k-points, on the structure relaxed from parallel spins. With the two compared states relaxed and with the full k-points, the best other state (spins opposed in half of the pairs at 7.40 Å) lies 25 meV per Mn higher.", "The electrons with a U may settle in several states, and this is the lowest that a search found in this cell.", "The minority spin has a gap of 2.79 eV, with the Fermi level within 0.05 eV of its lower edge.", "The crystal comes out as a metal with its U, which suits insulators: a U favours moments, and an order of charges or orbitals that would open a gap can be missed."]}}